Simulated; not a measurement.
{"formula": "RbPO2F2", "space_group": "Pnma", "property": "band gap under pressure", "method": {"name": "r²SCAN, from cells of slightly less and more volume with the shape and atoms relaxed, at 0 K", "program": "dft", "known_error": "In our tests of r²SCAN on nine mostly stiff crystals without moments, the gap's dE/d ln V was on average 1.0 eV from the measured one and its dE/dP 7 meV per GPa, though a soft crystal's error per GPa can be many times that."}, "notes": ["The remaining notes are on the crystal's structure and ground state.", "The gap in r²SCAN is typically 20 to 30% too narrow, by our tests."], "structure": {"cell": {"a": 7.932, "b": 6.562, "c": 7.727}, "sites": [["Rb", "4c", 0.1347, 0.25, 0.1415], ["P", "4c", 0.117, 0.25, 0.6836], ["O", "8d", 0.1165, 0.0529, 0.7757], ["F", "4c", 0.2677, 0.25, 0.5506], ["F", "4c", 0.4712, 0.25, 0.955]], "relaxed_in": "r²SCAN", "starting_structure": "a measured one from the Crystallography Open Database"}, "values": {"gap_slope_with_pressure_meV_per_GPa": 146, "gap_slope_with_log_volume_eV": -2.47, "least_direct_gap_slope_with_log_volume_eV": -2.5, "hydrostatic_bulk_modulus_GPa": 16.9}, "ground_state": {"method": "r²SCAN", "program": "dft", "energy_above_hull_meV_per_atom": 0, "band_gap_eV": 6.17, "magnetic_order": "none"}, "notes_on_the_results": {"notes": ["With 2% less and more volume (steps of 0.02 in ln V), and the shape and atoms relaxed, the pressure changes by +0.38 and −0.30 GPa, which is a bulk modulus of 16.9 GPa. Each 1% of volume changes a by 0.58%, b by −0.05% and c by 0.47%.", "The r²SCAN gap changes by +51 meV when squeezed and by −48 meV when stretched, so dE/d ln V is −2.47 eV and dE/dP is 145.9 meV per GPa.", "The least direct gap changes by +52 meV when squeezed and by −48 meV when stretched, so its dE/d ln V is −2.50 eV and its dE/dP is 147.5 meV per GPa."]}, "run_times": {"this_property": ["r²SCAN relaxation in a fixed cell, 8 runs (24 atoms, 96 k-points): from 13 s (2 steps) to 27 s (6 steps) on 16 vCPUs, summing to 3.0 min.", "r²SCAN single point with band energies, 3 runs (24 atoms, bands at 30 k-points): from 9 s (36 k-points) to 10 s (24 k-points) on 16 vCPUs (AMD EPYC), summing to 29 s.", "Together these used 55 vCPU-minutes."]}}